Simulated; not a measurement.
{"formula": "RbK2AuO2", "space_group": "Pnnm", "property": "band gap under pressure", "method": {"name": "r²SCAN, from cells of slightly less and more volume with the shape and atoms relaxed, at 0 K", "program": "dft", "known_error": "In our tests of r²SCAN on nine mostly stiff crystals without moments, the gap's dE/d ln V was on average 1.0 eV from the measured one and its dE/dP 7 meV per GPa, though a soft crystal's error per GPa can be many times that."}, "notes": ["The slopes leave out spin–orbit coupling, which can change them.", "The remaining notes are on the crystal's structure and ground state.", "In our tests on compounds of Rh, Ir, Pd, Pt or Au with oxygen or a halogen, the gap in r²SCAN was typically 30 to 50% narrower than HSE06's, which may itself be too wide.", "With spin–orbit coupling a gap in r²SCAN is usually too narrow, so it needn't be nearer the real one than the gap without."], "caution": "Some of these results are doubtful; see the notes after them.", "structure": {"cell": {"a": 5.889, "b": 10.812, "c": 4.379}, "sites": [["Rb", "2a", 0, 0, 0], ["K", "4g", 0.4007, 0.2364, 0], ["Au", "2c", 0, 0.5, 0], ["O", "4g", 0.2462, 0.6286, 0]], "relaxed_in": "r²SCAN", "starting_structure": "a calculated one, made by putting other elements into a structure from the Materials Project or the Crystallography Open Database and relaxing it with the learned potential PET-OMat"}, "values": {"gap_slope_with_pressure_meV_per_GPa": null, "gap_slope_with_log_volume_eV": null, "least_direct_gap_slope_with_log_volume_eV": null, "hydrostatic_bulk_modulus_GPa": 25.2}, "ground_state": {"method": "r²SCAN", "program": "dft", "energy_above_hull_meV_per_atom": 3, "band_gap_eV": 2.31, "band_gap_with_spin_orbit_eV": 2.16, "magnetic_order": "none"}, "notes_on_the_results": {"notes": ["With 2% less and more volume (steps of 0.02 in ln V), and the shape and atoms relaxed, the pressure changes by +0.53 and −0.48 GPa, which is a bulk modulus of 25.2 GPa. Each 1% of volume changes a by 0.25%, b by 0.57% and c by 0.17%.", "The r²SCAN gap changes by −15 meV when squeezed and by −9 meV when stretched. Those make no single slope. The squeezed side alone gives a dE/d ln V of 0.76 eV and the stretched side −0.44, and neither counts as a result.", "The least direct gap changes by −11 meV when squeezed and by +1 meV when stretched. Those make no single slope. The squeezed side alone gives a dE/d ln V of 0.56 eV and the stretched side 0.06, and neither counts as a result."]}, "run_times": {"this_property": ["r²SCAN relaxation in a fixed cell, 6 runs (12 atoms, 140 k-points): from 7 s to 15 s (both of those: 1 step) on 16 vCPUs, summing to 57 s.", "r²SCAN single point with band energies, 2 runs (12 atoms, bands at 84 k-points): 12 s (36 k-points) and 14 s (40 k-points) on 16 vCPUs (Intel Xeon).", "r²SCAN single point with band energies (12 atoms, 36 k-points, bands at 43 k-points): 16 s on 4 vCPUs (Intel Xeon).", "Together these used 23 vCPU-minutes."]}}